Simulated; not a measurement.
{"formula": "La5Al2Te2", "space_group": "Cmce", "property": "relaxed structure and formation energy", "method": {"name": "r²SCAN+rVV10", "program": "dft", "known_error": "On compounds with a large volume per atom in our tests, it missed measured formation enthalpies by 0.06 eV per atom and volumes by 1.7% on average. Its competing phases and elements may have used any of our builds. Put on one zero, their energies agreed within 0.13 meV per atom in nine of ten, but about one magnetic run in fifty ended in another state."}, "notes": ["A learned potential took the relaxation's first steps, and DFT finished it. No distortion of lower symmetry was looked for, except any that an order of spins or orbitals brings, so the crystal may be unstable against one.", "The values with spin–orbit coupling rest on a further run, with no atom moved and the spins started along c. All the others leave it out.", "The hull is built from a list of measured and predicted phases of these elements, in the same method. Most of those were relaxed by a learned potential and then loosely by DFT, which in a few left the potential's cell as it was.", "The states at the Fermi level are averaged over about 0.1 eV.", "A label such as La1 counts that element's sites, in the structure's order.", "The formation energy is relative to double hcp La, fcc Al and trigonal Te.", "Our list of phases has no other structure of this formula, so none was compared.", "r²SCAN+rVV10 can give a metal moments that are too large, or that the real one lacks, and can choose the wrong order."], "caution": "Some of these results are doubtful; see the notes after them.", "values": {"formation_energy_eV_per_atom": -1.012, "energy_above_hull_meV_per_atom": 21, "cohesive_energy_eV_per_atom": 4.75, "band_gap_eV": 0.0, "states_at_fermi_level_per_eV_per_atom": 0.67, "unenhanced_sommerfeld_coefficient_mJ_per_K2_per_mol_of_atoms": 1.57, "density_g_per_cm3": 5.79, "volume_Å3_per_atom": 31.98, "magnetic_order": "ferromagnetic", "kind_of_order_is_decided_in_this_method": false, "net_moment_μB_per_formula_unit": 2.62, "formation_energy_with_spin_orbit_eV_per_atom": -1.011, "band_gap_with_spin_orbit_eV": 0.0, "states_at_fermi_level_with_spin_orbit_per_eV_per_atom": 0.67, "dimensions_of_bonding": 3, "is_polar": false, "nearest_neighbours_Å": {"Al–Al": 2.72, "La–Al": 3.26, "La–Te": 3.32}, "neighbours": {"La1": "2 Te at 3.33 Å, 4 Al (2 at 3.38 and 2 at 3.39 Å) and 8 La (4 at 3.78 and 4 at 3.79 Å)", "La2": "3 Al (1 at 3.26, 1 at 3.28 and 1 at 3.33 Å), 3 Te (1 at 3.32, 1 at 3.34 and 1 at 3.36 Å) and 4 La at 3.78 to 4.10 Å", "Al": "1 Al at 2.72 Å and 8 La at 3.26 to 3.39 Å", "Te": "7 La at 3.32 to 3.36 Å"}, "lowest_mixture_of_other_formulas": [{"formula": "LaTe", "space_group": "Fm-3m", "share_of_atoms": 0.444, "formation_energy_eV_per_atom": -1.842, "structure_is_from": "the Materials Project"}, {"formula": "LaAl", "space_group": "Cmcm", "share_of_atoms": 0.333, "formation_energy_eV_per_atom": -0.467, "structure_is_from": "the Materials Project"}, {"formula": "La3Al", "space_group": "P6_3/mmc", "share_of_atoms": 0.222, "formation_energy_eV_per_atom": -0.265, "structure_is_from": "the Materials Project"}], "energy_above_that_mixture_meV_per_atom": 21}, "structure": {"cell": {"a": 16.28, "b": 8.432, "c": 8.386}, "sites": [["La", "4a", 0, 0, 0], ["La", "16g", 0.1322, 0.1736, 0.3291], ["Al", "8f", 0, 0.1146, 0.6142], ["Te", "8d", 0.2045, 0, 0]], "relaxed_in": "r²SCAN+rVV10", "before_relaxation": {"source": "a calculated one from the Alexandria database", "space_group": "Cmce", "cell": {"a": 16.32, "b": 8.395, "c": 8.382}, "sites": [["La", "4a", 0, 0, 0], ["La", "16g", 0.1353, 0.1728, 0.3311], ["Al", "8f", 0, 0.1168, 0.6137], ["Te", "8d", 0.2016, 0, 0]]}}, "notes_on_the_results": {"notes": ["Through its 2 Te, La1 shares corners with 12 La (La–Te–La 69 to 142°). Through its 3 Te, La2 shares edges with 2 La, and corners with 14 La (La–Te–La 69 to 145°). That count leaves out Al.", "The relaxed crystal is itself among the listed phases, one from Alexandria.", "The magnetic order is undecided, since the lowest states are too close to rank with confidence."]}, "run_times": {"relaxation_and_ground_state": ["The learned potential PET-MAD, first guess at the structure, which DFT may not use (18 atoms): 9 s on 4 vCPUs (AMD EPYC).", "r²SCAN+rVV10 single point (18 atoms, 16 k-points, spin-polarised): 37 s on 4 vCPUs (AMD EPYC).", "r²SCAN+rVV10 single point, 84 runs: from 10 s (18 atoms, 90 k-points, light settings) to 2.5 min (18 atoms, 90 k-points, spin-polarised, light settings) on 16 vCPUs (AMD EPYC), summing to 94 min.", "r²SCAN+rVV10 relaxation, 2 runs (spin-polarised, 4 steps): 45 s (18 atoms, 90 k-points) and 1.7 min (36 atoms, 72 k-points) on 16 vCPUs (AMD EPYC).", "r²SCAN+rVV10 single point (18 atoms, 90 k-points, spin-polarised, light settings): 12 min on 16 vCPUs (AMD EPYC).", "r²SCAN+rVV10 single point with band energies (18 atoms, 144 k-points, bands at 91 k-points, spin-polarised): 1.7 min on 16 vCPUs (AMD EPYC).", "r²SCAN+rVV10 single point with density of states (18 atoms, 36 k-points, 288-point k-mesh for the density of states, spin-polarised): 38 s on 16 vCPUs (AMD EPYC).", "r²SCAN+rVV10+SOC single point with density of states (18 atoms, 36 k-points, 288-point k-mesh for the density of states): 2.0 min on 16 vCPUs (AMD EPYC).", "Together these used 30 vCPU-hours."]}}